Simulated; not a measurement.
{"formula": "Sr4Cu3Al", "space_group": "Pmm2", "property": "electric field gradients and quadrupole couplings", "method": {"name": "r²SCAN", "program": "dft", "known_error": "In our tests on 74 crystals, 83 quadrupole couplings of various elements lay typically 10% from the measured ones, and within 25% four times in five, though small ones can be far off."}, "notes": ["The gradients are for atoms at rest. Vzz is the tensor's principal value of largest size. A coupling is the size of eQVzz/h, for the isotope's tabulated quadrupole moment Q (Stone, IAEA, INDC(NDS)-0833, 2021). A site's number counts its element's sites in the structure's order."], "caution": "Some of these results are doubtful; see the notes after them.", "structure": {"cell": {"a": 4.451, "b": 4.643, "c": 11.466}, "sites": [["Sr", "1a", 0, 0, 0], ["Sr", "1b", 0, 0.5, 0.4952], ["Sr", "1c", 0.5, 0, 0.7046], ["Sr", "1d", 0.5, 0.5, 0.22], ["Cu", "1a", 0, 0, 0.3107], ["Cu", "1b", 0, 0.5, 0.8062], ["Cu", "1c", 0.5, 0, 0.4058], ["Al", "1d", 0.5, 0.5, 0.9048]], "relaxed_in": "r²SCAN", "starting_structure": "a guess, made by putting other elements into a known structure and scaling its cell"}, "values": {"sites": {"Sr1": {"Vzz_1e21_V_per_m2": 2.9, "asymmetry": 0.63, "isotope": "87Sr", "quadrupole_coupling_size_MHz": 21.4, "highest_NQR_line_MHz": 3.44}, "Sr2": {"Vzz_1e21_V_per_m2": -3.58, "asymmetry": 0.24, "isotope": "87Sr", "quadrupole_coupling_size_MHz": 26.4, "highest_NQR_line_MHz": 4.38}, "Sr3": {"Vzz_1e21_V_per_m2": -2.06, "asymmetry": 0.98, "isotope": "87Sr", "quadrupole_coupling_size_MHz": 15.2, "highest_NQR_line_MHz": 2.32}, "Sr4": {"Vzz_1e21_V_per_m2": -2.07, "asymmetry": 0.34, "isotope": "87Sr", "quadrupole_coupling_size_MHz": 15.3, "highest_NQR_line_MHz": 2.52}, "Cu1": {"Vzz_1e21_V_per_m2": -3.11, "asymmetry": 0.97, "isotope": "63Cu", "quadrupole_coupling_size_MHz": 16.5, "highest_NQR_line_MHz": 9.47}, "Cu2": {"Vzz_1e21_V_per_m2": -3.85, "asymmetry": 0.48, "Vzz_axis": "along a", "isotope": "63Cu", "quadrupole_coupling_size_MHz": 20.5, "highest_NQR_line_MHz": 10.6}, "Cu3": {"Vzz_1e21_V_per_m2": -3.34, "asymmetry": 0.68, "Vzz_axis": "along a", "isotope": "63Cu", "quadrupole_coupling_size_MHz": 17.8, "highest_NQR_line_MHz": 9.55}, "Al": {"Vzz_1e21_V_per_m2": -1.48, "asymmetry": 0.61, "isotope": "27Al", "quadrupole_coupling_size_MHz": 5.25, "highest_NQR_line_MHz": 1.48}}}, "ground_state": {"method": "r²SCAN", "program": "dft", "energy_above_hull_meV_per_atom": 88, "magnetic_order": "none"}, "notes_on_the_results": {"notes": ["By Löwdin's projections, Cu1's d orbitals hold 9.79 electrons, and dxy + dx²−y² − (dxz + dyz)/2 − dz² is +0.01, with z along the axis of Vzz; Cu2's d orbitals hold 9.75 electrons, and dxy + dx²−y² − (dxz + dyz)/2 − dz² is +0.04, with z along the axis of Vzz; Cu3's d orbitals hold 9.79 electrons, and dxy + dx²−y² − (dxz + dyz)/2 − dz² is +0.01, with z along the axis of Vzz. These counts move charge from anions to cations, so they compare only between sites with like neighbours, and to about 0.03 electron. A positive imbalance makes Vzz more positive, but uneven p orbitals, which aren't counted, often outweigh it.", "At Sr1, Sr2, Sr3, Sr4 and Al, a coarser mesh of k-points may change the gradient by up to a quarter, or by 0.04 × 10²¹ V/m² where it is small.", "Where the asymmetry is near 1, Vzz's sign and axis say little."]}, "run_times": {"this_property": ["r²SCAN single point with electric field gradients, 2 runs (8 atoms): 15 s (792 k-points) and 90 s (1,690 k-points) on 16 vCPUs.", "r²SCAN single point (8 atoms, 384 k-points): 92 s on 4 vCPUs (AMD EPYC).", "Together these used 34 vCPU-minutes."]}}